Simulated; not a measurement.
{"formula": "BaAlBrCl4", "space_group": "C2/m", "property": "electric field gradients and quadrupole couplings", "method": {"name": "r²SCAN+rVV10", "program": "dft", "known_error": "In our tests on 74 crystals, 83 quadrupole couplings of various elements lay typically 10% from the measured ones, and within 25% four times in five, though small ones can be far off."}, "notes": ["The gradients are for atoms at rest. Vzz is the tensor's principal value of largest size. A coupling is the size of eQVzz/h, for the isotope's tabulated quadrupole moment Q (Stone, IAEA, INDC(NDS)-0833, 2021). A site's number counts its element's sites in the structure's order.", "The remaining notes are on the crystal's structure and ground state.", "The gap of a halide in r²SCAN+rVV10 is typically 25 to 35% too narrow, by our tests."], "values": {"sites": {"Ba": {"Vzz_1e21_V_per_m2": 7.26, "asymmetry": 0.76, "isotope": "137Ba", "quadrupole_coupling_size_MHz": 41.4, "highest_NQR_line_MHz": 22.6}, "Al": {"Vzz_1e21_V_per_m2": 1.23, "asymmetry": 0.71, "isotope": "27Al", "quadrupole_coupling_size_MHz": 4.36, "highest_NQR_line_MHz": 1.21}, "Br": {"Vzz_1e21_V_per_m2": 3.84, "asymmetry": 0.08, "isotope": "79Br", "quadrupole_coupling_size_MHz": 28.7, "highest_NQR_line_MHz": 14.4}, "Cl1": {"Vzz_1e21_V_per_m2": 13.3, "asymmetry": 0.14, "Vzz_axis": "towards a neighbouring Al", "isotope": "35Cl", "quadrupole_coupling_size_MHz": 26.2, "highest_NQR_line_MHz": 13.2}, "Cl2": {"Vzz_1e21_V_per_m2": 13.2, "asymmetry": 0.07, "Vzz_axis": "along a (towards a neighbouring Al)", "isotope": "35Cl", "quadrupole_coupling_size_MHz": 26.0, "highest_NQR_line_MHz": 13.0}, "Cl3": {"Vzz_1e21_V_per_m2": 11.6, "asymmetry": 0.36, "Vzz_axis": "towards a neighbouring Al", "isotope": "35Cl", "quadrupole_coupling_size_MHz": 22.9, "highest_NQR_line_MHz": 11.7}}}, "structure": {"cell": {"a": 12.001, "b": 9.655, "c": 8.596, "beta": 104}, "sites": [["Ba", "4i", 0.199, 0, 0.1249], ["Al", "4i", 0.3625, 0, 0.7386], ["Br", "4i", 0.0368, 0, 0.7859], ["Cl", "4i", 0.24, 0, 0.5147], ["Cl", "4i", 0.4665, 0, 0.2913], ["Cl", "8j", 0.1609, 0.3266, 0.1116]], "relaxed_in": "r²SCAN+rVV10", "starting_structure": "a calculated one from the Alexandria database"}, "ground_state": {"method": "r²SCAN+rVV10", "program": "dft", "energy_above_hull_meV_per_atom": 93, "magnetic_order": "none"}, "notes_on_the_results": {"notes": ["By Löwdin's projections, Cl1's p orbital along the axis of Vzz holds 1.67 electrons, and the two across it 1.90 each on average; Cl2's p orbital along the axis of Vzz holds 1.68 electrons, and the two across it 1.90 each on average; Cl3's p orbital along the axis of Vzz holds 1.69 electrons, and the two across it 1.88 each on average. These counts move charge from anions to cations, so they compare only between sites with like neighbours, and to about 0.03 electron. In our tests such counts followed large changes of a gradient, but not always those of about 10%."]}, "run_times": {"this_property": ["r²SCAN+rVV10 single point with electric field gradients (14 atoms, 84 k-points): 6 s on 16 vCPUs (AMD EPYC).", "r²SCAN+rVV10 single point (14 atoms, 84 k-points): 6 s on 16 vCPUs (AMD EPYC).", "Together these used 3.2 vCPU-minutes."]}}